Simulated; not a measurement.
{"formula": "Ba2AuGe", "space_group": "Cmcm", "property": "electric field gradients and quadrupole couplings", "method": {"name": "r²SCAN", "program": "dft", "known_error": "These runs use's own PAW data, which differ from the ground state's."}, "notes": ["The gradients are for atoms at rest. Vzz is the tensor's principal value of largest size. A coupling is the size of eQVzz/h, for the isotope's tabulated quadrupole moment Q (Stone, IAEA, INDC(NDS)-0833, 2021). A site's number counts its element's sites in the structure's order.", "Spin–orbit coupling is left out, which can move the gradients at and beside Au. In our tests it moved some heavy elements' by next to nothing, and Bi's in Bi₂Se₃ by over half."], "caution": "Some of these results are doubtful; see the notes after them.", "values": {"sites": {"Ba1": {"Vzz_1e21_V_per_m2": 3.58, "asymmetry": 0.55, "isotope": "137Ba", "quadrupole_coupling_size_MHz": 20.4, "highest_NQR_line_MHz": 10.7}, "Ba2": {"Vzz_1e21_V_per_m2": -4.28, "asymmetry": 0.46, "isotope": "137Ba", "quadrupole_coupling_size_MHz": 24.4, "highest_NQR_line_MHz": 12.6}, "Au": {"Vzz_1e21_V_per_m2": 9.67, "asymmetry": 0.36, "Vzz_axis": "along b (towards a neighbouring Ba)", "isotope": "197Au", "quadrupole_coupling_size_MHz": 128, "highest_NQR_line_MHz": 65.4}, "Ge": {"Vzz_1e21_V_per_m2": -12.3, "asymmetry": 0.62, "isotope": "73Ge", "quadrupole_coupling_size_MHz": 58.4, "highest_NQR_line_MHz": 9.42}}}, "structure": {"cell": {"a": 4.944, "b": 26.1, "c": 4.425}, "sites": [["Ba", "4c", 0, 0.0643, 0.25], ["Ba", "4c", 0, 0.3145, 0.25], ["Au", "4c", 0, 0.19, 0.25], ["Ge", "4c", 0, 0.4706, 0.25]], "relaxed_in": "r²SCAN", "starting_structure": "a calculated one from the Alexandria database"}, "ground_state": {"method": "r²SCAN", "program": "dft", "energy_above_hull_meV_per_atom": 53, "magnetic_order": "none"}, "notes_on_the_results": {"notes": ["By Löwdin's projections in the DFT code, Au's d orbitals hold 9.72 electrons, and dxy + dx²−y² − (dxz + dyz)/2 − dz² is +0.01, with z along the axis of Vzz. These counts move charge from anions to cations, so they compare only between sites with like neighbours, and to about 0.03 electron. A positive imbalance makes Vzz more positive, but uneven p orbitals, which aren't counted, often outweigh it.", "The gradient at Au is less sure than the known error says. Those of linear gold(I) were 11 to 38% too small, and those of square-planar gold(III) up to 1.9 mm/s off, most of all where the measured one is near zero.", "At Ba1, Ba2 and Ge, a coarser mesh of k-points may change the gradient by up to a quarter, or by 0.04 × 10²¹ V/m² where it is small."]}, "run_times": {"this_property": ["r²SCAN single point with electric field gradients (8 atoms, 1,568 k-points): 1.7 min on 4 vCPUs (Intel Xeon).", "r²SCAN single point with electric field gradients on a coarser k-mesh as a check (8 atoms, 704 k-points): 72 s on 4 vCPUs (Intel Xeon).", "r²SCAN single point (8 atoms, 320 k-points): 40 s on 4 vCPUs (AMD EPYC).", "Together these used 14 vCPU-minutes."]}}